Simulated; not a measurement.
{"conductor": "Cu (fcc)", "grain_boundary": "asymmetric 52.2° boundary (3 -4 0)/(2 -11 10) (Σ75)", "guest": "N", "series": ["One N atom in each repeat of the asymmetric 52.2° boundary (3 -4 0)/(2 -11 10) (Σ75) of Cu (fcc)"], "method_of_the_energies": "Plane-wave PAW DFT in our DFT code, at 0 K, without vibrations or spin–orbit coupling. The periodic cell has 251 atoms, and two boundaries about 15 Å apart, which an inversion makes alike. r²SCAN relaxed its atoms (to 0.015 eV/Å, on a coarser mesh, and without the program's test for saddles) and its third vector. The energies are single points on a mesh of 20 k-points in the whole zone, in a single layer along the normal, with a Gaussian smearing of 0.15 eV extrapolated to none, and with the search for lower electronic states on. Those in PBEsol and RPBE are on r²SCAN's structures, scaled evenly to each method's own bulk volume. The plane waves fade out smoothly around 540 eV in r²SCAN, 510 eV in PBEsol and 510 eV in RPBE. The segregation energy is the cost of moving the guest to the boundary from the perfect crystal, so a negative one favours the boundary. In the perfect crystal the guest has the lowest of 3 forms that r²SCAN relaxed, in holes that a learned potential proposed or in an atom's place. That cell is fixed, and has 144 sites and 78 k-points. Any of the host's atoms that are gained or lost count at the bulk's energy. The clean boundary has the same cutoffs and k-points.", "method_of_the_resistance": "Landauer transmission at zero bias between two semi-infinite perfect crystals, from plane-wave PAW DFT in our DFT code, in r²SCAN, PBEsol and LAK (the meta-GGA of Lebeda, Aschebrock and Kümmel), all on one structure. The junction's potential comes from a slab of 379 atoms, with about 15 Å or more of each crystal, k-points that span 38 Å or more, a Gaussian smearing of 0.1 eV and no search for lower electronic states. Each crystal's potential comes from a bulk run of its own. The plane waves fade out smoothly around 540 eV in r²SCAN, 510 eV in PBEsol and 570 eV in LAK. The conductance per area, G, is averaged over the electrons' energies at 300 K, with the atoms at rest, and is summed over 62 inequivalent k-points in r²SCAN, on a fixed mesh of 12×10. With G₁ and G₂ the perfect crystals' ballistic conductances, the specific resistance is 1/G − (1/G₁ + 1/G₂)/2, a formula that takes the arriving electrons' directions to be randomised. 1 fΩ m² is 10⁻¹⁵ Ω m². The junction is one boundary of the periodic cell, cut midway to the next on each side, and not relaxed again. The program's second, refined self-consistent run was left out.", "structure_found_by": "The clean boundary is the lowest that r²SCAN relaxed after a search on learned potentials. The learned potential PET-MAD relaxed one N atom in each of 176 of the boundary's holes, which gave 90 unlike sites that lie within 4 Å of its plane and beside a disturbed atom. This series takes that potential's three lowest, and others spread evenly over its ranks. This one was number 82 from the lowest, and r²SCAN relaxed it, with no annealing. The guests repeat with the cell.", "tests": "For three lone O and C atoms at such boundaries in Ru and Cu, finer meshes at the boundary changed the segregation energy by at most 0.025 eV (2.5%). A finer sum over k-points, with 15 Å of each crystal in place of 11, changed the added resistance by at most 3% of itself. Thicker grains weren't tested with a guest. Without one, grains about 1.7 times as thick changed the resistance by 7% in MoSi2, by 4% in Cu and by under 2% in seven other conductors. On 15 ordered grain boundaries in 11 conductors, 25 Å of each crystal in the slab changed the resistance by at most 0.5%. As a second code, SIESTA with TBtrans repeated 21 of our smaller general boundaries and faults in PBEsol, on the same structures and by the same formula. Of those, 9 had guests, and all were drawn at random. Our DFT code's whole resistance differed from SIESTA's by a median 0.9%, and by at most 19%.", "lab_check": "We found no usable measurement of what a known amount of an impurity adds to a boundary's resistance. On elemental metals' clean boundaries this method missed its lab check, as in earlier studies, since real polycrystals resisted up to several times as much. These energies haven't been compared with measurements.", "geometry": {"chosen": "At random, from the boundaries with unlike planes on the two sides that fit a small periodic cell, are turned by over 15° and lie over 10° from a symmetric one, leaving out those near Σ3 to Σ11. It stands for a general boundary, but isn't a draw from a real film's.", "lower grain": {"plane": "(3 -4 0)", "along_x": "[4 3 1]"}, "upper grain": {"plane": "(2 -11 10)", "along_x": "[5 0 -1]"}, "disorientation_deg": 52.2, "that_smallest_equivalent_rotation's_axis_from_the_boundary's_normal_deg": 90, "sigma": 75, "largest_strain_of_either_grain_in_the_plane_percent": 0.0, "r²SCAN_lattice_constants_A": [3.576, 3.576, 3.576]}, "guests_per_nm2": 1.04, "segregation_energy_eV": {"r²SCAN": -0.07, "PBEsol": -0.08, "RPBE": 0.02}, "resistance": {"r²SCAN": {"specific_resistance_fOhm_m2": 0.334, "conductance_per_fOhm_m2": 0.8404, "perfect_crystal's_ballistic_conductance_per_fOhm_m2": 1.17, "percent_of_channels_reflected": 28.1, "percent_that_must_reflect_for_want_of_a_channel_at_the_same_wavevector_of_this_cell": 3.0, "change_in_the_resistance_on_every_other_k_point_percent": 0.5}, "PBEsol": {"specific_resistance_fOhm_m2": 0.332, "conductance_per_fOhm_m2": 0.842, "perfect_crystal's_ballistic_conductance_per_fOhm_m2": 1.17, "percent_of_channels_reflected": 28.0, "percent_that_must_reflect_for_want_of_a_channel_at_the_same_wavevector_of_this_cell": 3.0, "change_in_the_resistance_on_every_other_k_point_percent": 0.4}, "LAK": {"specific_resistance_fOhm_m2": 0.341, "conductance_per_fOhm_m2": 0.8344, "perfect_crystal's_ballistic_conductance_per_fOhm_m2": 1.17, "percent_of_channels_reflected": 28.5, "percent_that_must_reflect_for_want_of_a_channel_at_the_same_wavevector_of_this_cell": 3.0, "change_in_the_resistance_on_every_other_k_point_percent": 0.4}}, "its_range_across_methods_as_percent_of_their_mean": 2.6, "resistivity_that_one_such_boundary_across_a_line_every_10_nm_would_add_uOhm_cm": {"r²SCAN": 3.34, "PBEsol": 3.32, "LAK": 3.41}, "the_clean_boundary": {"r²SCAN_energy_J_m2": 0.93, "specific_resistance_fOhm_m2": {"r²SCAN": 0.196, "PBEsol": 0.195, "LAK": 0.202}}, "added_resistance": {"fOhm_m2": {"r²SCAN": 0.138, "PBEsol": 0.137, "LAK": 0.139}, "as_percent_of_the_clean": {"r²SCAN": 70.4, "PBEsol": 70.2, "LAK": 69.0}, "agreement": "Every method has the resistance rise.", "fOhm_m2_on_every_other_k_point": {"r²SCAN": 0.137, "PBEsol": 0.136, "LAK": 0.139}}, "the_boundary": {"about": "In r²SCAN, against the perfect crystal with as many atoms. An atom is disturbed if its dozen or so nearest neighbours lie, as a root mean square, over 0.25 Å from their places on either side. Those counts, the distances and the holes are of the host's atoms alone. A guest's neighbours reach to 1.25 times its shortest bond to another element, allowing for the atoms' sizes.", "guests": [{"height_over_the_boundary's_plane_A": -1.7, "neighbours_A": [["Cu", 1.88], ["Cu", 1.89], ["Cu", 2.0], ["Cu", 2.04], ["Cu", 2.11], ["Cu", 2.17]], "Voronoi_volume_A3": 8.4, "Bader_charge_e": -1.17}], "the_guest_in_the_bulk": {"sort": "an added atom", "neighbours_A": [["Cu", 1.91], ["Cu", 1.91], ["Cu", 1.91], ["Cu", 1.91], ["Cu", 1.92], ["Cu", 1.92]], "Voronoi_volume_A3": 7.0, "Bader_charge_e": -1.26}, "farthest_that_a_host_atom_moved_A": 0.76, "with_the_guests": {"repeat's_area_A2": 95.9, "excess_volume_A3_per_A2": 0.29, "disturbed_atoms_per_nm2": 42.8, "thickness_of_their_layer_A": 6.9, "change_in_pairs_within_3.05_A_per_nm2": {"Cu–Cu": -17.7}, "shortest_distances_A": {"Cu–Cu": {"here": 2.29, "in_the_bulk": 2.53}}, "roomiest_hole's_distance_to_its_atoms_A": {"here": 1.98, "in_the_bulk": 1.79}}, "clean": {"repeat's_area_A2": 95.9, "excess_volume_A3_per_A2": 0.21, "disturbed_atoms_per_nm2": 38.6, "thickness_of_their_layer_A": 5.9, "change_in_pairs_within_3.05_A_per_nm2": {"Cu–Cu": -10.4}, "shortest_distances_A": {"Cu–Cu": {"here": 2.29, "in_the_bulk": 2.53}}, "roomiest_hole's_distance_to_its_atoms_A": {"here": 2.0, "in_the_bulk": 1.79}}}, "structure": {"repeat_in_the_plane_A": [[9.1162, 0.0, 0.0], [2.1037, 10.5187, 0.0]], "lower_crystal": {"fills_the_heights_below_A": -0.179, "vectors_A": [[0.7012, 3.5062, 0.0], [-8.415, 3.5062, 0.0], [-2.4544, 0.4909, 0.3576]], "atoms_A": [["Cu", 0.0, 0.0, 0.0]]}, "atoms_between_A": [["Cu", 0.693, 3.505, -0.019], ["Cu", 0.0, 0.0, 0.0], ["Cu", 1.41, 7.014, 0.019], ["Cu", 6.652, 0.484, 0.349], ["Cu", 8.063, 7.51, 0.358], ["Cu", 7.358, 4.002, 0.363], ["Cu", 4.91, 4.487, 0.716], ["Cu", 5.614, 8.0, 0.718], ["Cu", 4.205, 0.972, 0.718], ["Cu", 2.456, 4.981, 1.052], ["Cu", 1.749, 1.466, 1.065], ["Cu", 3.156, 8.485, 1.081], ["Cu", 8.397, 1.963, 1.405], ["Cu", 9.12, 5.489, 1.435], ["Cu", 9.81, 8.969, 1.436], ["Cu", 5.953, 2.458, 1.78], ["Cu", 6.662, 5.978, 1.789], ["Cu", 7.355, 9.452, 1.833], ["Cu", 4.208, 6.462, 2.126], ["Cu", 3.514, 2.937, 2.147], ["Cu", 4.899, 9.942, 2.162], ["Cu", 1.045, 3.439, 2.445], ["Cu", 2.436, 10.438, 2.491], ["Cu", 1.754, 6.946, 2.526], ["Cu", 6.986, 0.405, 2.833], ["Cu", 7.721, 3.969, 2.85], ["Cu", 8.409, 7.445, 2.889], ["Cu", 5.26, 4.448, 3.225], ["Cu", 4.554, 0.88, 3.235], ["Cu", 5.952, 7.92, 3.25], ["Cu", 2.784, 4.907, 3.515], ["Cu", 2.111, 1.379, 3.545], ["Cu", 3.488, 8.397, 3.593], ["Cu", 8.752, 1.916, 3.86], ["Cu", 9.485, 5.415, 3.944], ["Cu", 10.158, 8.88, 3.948], ["Cu", 6.306, 2.46, 4.242], ["Cu", 7.005, 5.918, 4.32], ["Cu", 7.69, 9.308, 4.47], ["Cu", 4.465, 6.359, 4.613], ["Cu", 3.886, 2.881, 4.658], ["Cu", 5.22, 9.824, 4.694], ["Cu", 1.368, 3.339, 4.878], ["Cu", 2.771, 10.361, 4.955], ["Cu", 2.061, 6.908, 5.118], ["Cu", 7.401, 0.458, 5.238], ["Cu", 8.078, 3.941, 5.37], ["Cu", 8.758, 7.268, 5.412], ["Cu", 4.857, 0.881, 5.686], ["Cu", 6.084, 7.705, 5.796], ["Cu", 5.666, 4.482, 5.808], ["Cu", 3.056, 4.757, 5.94], ["Cu", 2.482, 1.284, 6.004], ["Cu", 3.707, 8.366, 6.176], ["Cu", 9.049, 1.813, 6.341], ["N", 8.319, 10.027, 6.357], ["Cu", 9.842, 5.332, 6.543], ["Cu", 10.222, 9.005, 6.585], ["Cu", 6.65, 2.375, 6.66], ["Cu", 7.47, 6.027, 7.08], ["Cu", 4.475, 6.216, 7.116], ["Cu", 1.648, 3.117, 7.25], ["Cu", 4.341, 3.012, 7.276], ["Cu", 5.465, 9.754, 7.32], ["Cu", 7.73, 8.523, 7.328], ["Cu", 3.09, 10.365, 7.377], ["Cu", 2.205, 7.122, 7.758], ["Cu", 8.28, 3.771, 7.835], ["Cu", 5.494, 0.454, 7.965], ["Cu", 7.951, 0.614, 8.261], ["Cu", 2.739, 4.807, 8.351], ["Cu", 5.814, 7.604, 8.441], ["Cu", 3.004, 1.411, 8.459], ["Cu", 5.967, 4.886, 8.56], ["Cu", 9.417, 8.171, 8.918], ["Cu", 6.405, 2.524, 8.998], ["Cu", 9.59, 5.638, 9.004], ["Cu", 3.662, 8.734, 9.173], ["Cu", 0.902, 3.189, 9.466], ["Cu", 1.042, 0.723, 9.538], ["Cu", 4.079, 6.27, 9.601], ["Cu", 7.209, 9.233, 9.764], ["Cu", 4.277, 3.595, 9.794], ["Cu", 7.525, 6.681, 9.866], ["Cu", 4.729, 1.168, 10.076], ["Cu", 7.835, 4.218, 10.225], ["Cu", 10.64, 9.709, 10.346], ["Cu", 1.947, 7.205, 10.413], ["Cu", 8.185, 1.751, 10.447], ["Cu", 2.27, 4.754, 10.754], ["Cu", 5.035, 10.226, 10.766], ["Cu", 2.588, 2.193, 10.912], ["Cu", 5.449, 7.781, 10.917], ["Cu", 5.753, 5.237, 11.105], ["Cu", 6.501, 0.217, 11.365], ["Cu", 8.907, 8.229, 11.368], ["Cu", 6.093, 2.764, 11.413], ["Cu", 9.255, 5.762, 11.557], ["Cu", 3.321, 8.768, 11.832], ["Cu", 9.601, 3.275, 11.866], ["Cu", 0.827, 0.75, 11.941], ["Cu", 3.681, 6.291, 12.074], ["Cu", 3.992, 3.785, 12.295], ["Cu", 6.819, 9.312, 12.33], ["Cu", 4.345, 1.278, 12.443], ["Cu", 7.159, 6.786, 12.47], ["Cu", 7.499, 4.308, 12.74], ["Cu", 10.318, 9.78, 12.867], ["Cu", 7.847, 1.793, 12.905], ["Cu", 1.558, 7.302, 12.949], ["Cu", 1.891, 4.822, 13.212], ["Cu", 4.709, 10.315, 13.35], ["Cu", 2.238, 2.317, 13.389], ["Cu", 5.08, 7.831, 13.429], ["Cu", 5.409, 5.329, 13.648], ["Cu", 5.744, 2.833, 13.871], ["Cu", 6.111, 0.32, 13.877], ["Cu", 8.556, 8.33, 13.885], ["Cu", 8.905, 5.844, 14.087], ["Cu", 9.24, 3.344, 14.329], ["Cu", 2.967, 8.849, 14.372], ["Cu", 0.49, 0.837, 14.398], ["Cu", 3.311, 6.357, 14.561], ["Cu", 3.645, 3.862, 14.795], ["Cu", 6.465, 9.377, 14.86], ["Cu", 3.993, 1.363, 14.899], ["Cu", 6.814, 6.868, 15.005]], "upper_crystal": {"fills_the_heights_above_A": 15.127, "vectors_A": [[9.1162, 0.0, 0.0], [2.1037, 10.5187, 0.0], [0.3506, -2.5011, 0.1192]], "atoms_A": [["Cu", 6.805, 6.873, 15.067]]}}, "run_times": ["relaxations of the guest in the boundary's holes, on the learned potential PET-MAD (251 atoms): 822 s on 32 vCPUs (Intel Xeon).", "r²SCAN relaxation of the boundary with its guest, in our DFT code (251 atoms): 670 s on 16 vCPUs (Intel Xeon 6975P-C).", "r²SCAN single points of the grains' perfect crystals, in our DFT code, 2 runs (1 atoms): 8 to 14 s each on one H200.", "r²SCAN relaxation of the clean boundary, in our DFT code (249 atoms): 11 s on one H200.", "relaxations of the guest in the perfect crystal's holes, on the learned potential PET-MAD (145 atoms): 113 s on 32 vCPUs (AMD EPYC).", "r²SCAN relaxation of the guest in the perfect crystal, in our DFT code, 3 runs (144 to 145 atoms): 12 to 23 s each on one H200.", "r²SCAN single point of the perfect supercell, in our DFT code (144 atoms): 45 s on 16 vCPUs (AMD EPYC).", "r²SCAN single point of the guest in the perfect crystal, in our DFT code (145 atoms): 91 s on one H200.", "r²SCAN single point of the perfect supercell, in our DFT code (144 atoms): 127 s on one H200.", "PBEsol relaxation of the bulk, in our DFT code (1 atoms): 6 s on 16 vCPUs (AMD EPYC).", "PBEsol single point of the guest in the perfect crystal, in our DFT code (145 atoms): 57 s on one H200.", "PBEsol single point of the perfect supercell, in our DFT code (144 atoms): 35 s on one H200.", "RPBE relaxation of the bulk, in our DFT code (1 atoms): 6 s on 16 vCPUs (AMD EPYC).", "RPBE single point of the guest in the perfect crystal, in our DFT code (145 atoms): 77 s on one H200.", "RPBE single point of the perfect supercell, in our DFT code (144 atoms): 41 s on one H200.", "r²SCAN single point of the bicrystal with its guests, in our DFT code (251 atoms): 1,728 s on 32 vCPUs (AMD EPYC).", "PBEsol single point of the bicrystal with its guests, in our DFT code (251 atoms): 1,545 s on 32 vCPUs (AMD EPYC 9755).", "PBEsol single points of the grains' perfect crystals, in our DFT code (1 atoms): 14 s on one H200.", "RPBE single point of the bicrystal with its guests, in our DFT code (251 atoms): 1,695 s on 32 vCPUs (AMD EPYC 9755).", "RPBE single points of the grains' perfect crystals, in our DFT code (1 atoms): 12 s on one H200.", "r²SCAN single point of the bicrystal, in our DFT code (249 atoms): 128 s on one H200.", "PBEsol single point of the bicrystal, in our DFT code (249 atoms): 43 s on one H200.", "RPBE single point of the bicrystal, in our DFT code (249 atoms): 45 s on one H200.", "r²SCAN transmission in our DFT code (379 atoms): 266 s on one H100.", "PBEsol transmission in our DFT code (379 atoms): 274 s on one H100.", "LAK transmission in our DFT code (379 atoms): 300 s on one H100.", "r²SCAN transmission in our DFT code (378 atoms): 236 s on one H200.", "PBEsol transmission in our DFT code (378 atoms): 226 s on one H200.", "LAK transmission in our DFT code (378 atoms): 264 s on one H200.", "r²SCAN relaxation of the boundary with its guests taken out again, in our DFT code (249 atoms): 475 s on 16 vCPUs (AMD EPYC)."]}